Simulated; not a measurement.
{"formula": "RbCuPdF5", "space_group": "Imma", "property": "magnetic ordering temperature, exchange couplings and magnons", "method": {"name": "r²SCAN+U (U = 3 eV on Cu) fit to collinear orders' energies, with a classical Monte Carlo", "program": "The DFT code and UppASD 6.0.2", "known_error": "Our tests had too few crystals with such spins to give its error."}, "notes": ["These values belong to the calculated collinear order, which may well not be the real one, and another order would have others.", "The couplings are from the energies of collinear orders, with the relaxed crystal held. 15 runs were made, in cells of up to 32 atoms. The k-meshes have 36 to 72 points.", "The Curie–Weiss temperature is much rougher than an ordering temperature, and can have the wrong sign where couplings compete.", "With the same couplings, quantum spins S would have mean-field and Curie–Weiss temperatures (S + 1)/S times as large as these classical ones.", "With a U the couplings and magnons may still be too strong. Classical spins order too low, which can hide that in the temperature.", "The remaining notes are on the crystal's structure and ground state.", "In our tests on five chlorides and bromides, the gap in r²SCAN with a U was up to 1.5 eV too narrow. We have tested no fluoride, whose gap may be several eV too narrow.", "r²SCAN+U can choose the wrong magnetic order, or give one to a crystal that really has none.", "Where Cu is beyond divalent, the gap and the moments can be false: r²SCAN with a U gave both to LaCuO₃, whose films are paramagnetic metals (Wang et al., arXiv:2504.07369, 2025)."], "caution": "Some of these results are doubtful; see the notes after them.", "values": {"neel_temperature_K": null}, "structure": {"cell": {"a": 6.327, "b": 7.243, "c": 10.837}, "sites": [["Rb", "4e", 0, 0.25, 0.5829], ["Cu", "4a", 0, 0, 0], ["Pd", "4c", 0.25, 0.25, 0.25], ["F", "4e", 0, 0.25, 0.9416], ["F", "16j", 0.2457, 0.0587, 0.1205]], "relaxed_in": "r²SCAN+U (U = 3 eV on Cu)", "starting_structure": "a calculated one from the Materials Cloud three-dimensional crystals database, as copied in the data set Massive Atomic Diversity"}, "ground_state": {"method": "r²SCAN+U", "program": "dft", "energy_above_hull_meV_per_atom": 14, "magnetic_order": "antiferromagnetic"}, "notes_on_the_results": {"notes": ["Without a U, this fit gave KCuF₃ five times its measured temperature, so with spins on Cu none of the figures below is given as a value.", "They are fitted to E = −Σ J e·e over pairs of unit vectors, so a positive J favours parallel spins. There are 7 couplings, out to 7.3 Å, which take in those of longer bonds. Of the couplings, 1 is too small to tell from none, and taken as none. The fit misses the energies by 0.00 meV per spin, where those energies span 19 meV per spin. The spins are Cu 1.0 μB, by the orders' net moments.", "The chief couplings in meV, each with the first atom's number of such neighbours and how their spins lie: Cu–Cu −9.4 (2 at 3.62 Å, opposed), +0.01 (4 at 6.27 Å, opposed), −0.01 (2 at 6.33 Å, parallel), +0.05 (6 at 7.24 Å, parallel), 0.00 (4 at 7.29 Å, opposed).", "All of one atom's couplings add up to: Cu +19.1 meV. In such a sum each counts as positive where it favours this order. In the model, parallel spins lie 19 meV per spin above this order, with the structure held.", "In the model this order is stable against every small turn, so no spiral, canting or other order lies lower.", "In a classical Monte Carlo (UppASD) it orders at 8.2 K, against 74 K in mean field. Its couplings of over a twentieth of the strongest join the spins only into chains. The Monte Carlo's figure then rests on what little holds the order together, and on the shape of the sample that was simulated, so it isn't given as a value. Whether and where the real crystal orders would also depend on quantum fluctuations and on the anisotropy, which is left out. The Curie–Weiss temperature is −72 K for these classical spins.", "Magnons, by UppASD's linear spin-wave theory without anisotropy: their band is 39 meV wide, and long waves travel at 21 km/s in the fastest direction and 0.75 in the slowest."]}, "run_times": {"this_property": ["r²SCAN+U single point, 14 runs (spin-polarised): from 12 s (16 atoms, 72 k-points) to 45 s (32 atoms, 50 k-points) on 16 vCPUs (AMD EPYC), summing to 6.0 min.", "r²SCAN+U single point (16 atoms, 72 k-points, spin-polarised): 20 s on 4 vCPUs (AMD EPYC).", "UppASD, classical Heisenberg Monte Carlo temperature scan with the model's ground state and spin waves (2 spins and 18 couplings per cell, supercells of some thousands of spins): 30 s on 16 vCPUs (AMD EPYC).", "Together these used 1.7 vCPU-hours."]}}